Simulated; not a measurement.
{"formula": "Zn3P2S8", "space_group": "P-4n2", "property": "the gap in a hybrid whose share of exact exchange follows the crystal's screening", "method": {"name": "a dielectric-dependent hybrid, starting from the crystal as relaxed in r²SCAN", "program": "dft", "run_in": "DD-r²SCANH with spin–orbit coupling", "in_general": "DD-r²SCANH is r²SCAN with a share 1/ε∞ of exact exchange at every range. Elements beyond Ni bring spin–orbit coupling, except beside some lanthanides. Zero-point motion, narrowing wide gaps by up to 1 eV, is omitted. Allowing for both, over 39 solids (Riemelmoser et al., 2026, Nat. Commun. 17, 8323) its mean error was 0.1 eV for gaps under 4.5 eV and 0.4 above. HSE06 rivals it only below 2 eV. The DFT code gives the permittivity and the levels, and our own scripts find the band edges among them.", "caveats": ["This hybrid has no fitted number, but its authors chose r²SCAN as its base by agreement with measured band gaps, and this crystal may have been among those compared."]}, "notes": ["The DFT code calculated the crystal as relaxed in r²SCAN, with no atom moved, in the dielectric-dependent hybrid DD-r²SCANH, which here is r²SCAN with 19.2% exact exchange at every range."], "values": {"band_gap_by_DD-r²SCANH_in_eV": 3.99, "excess_of_the_least_direct_gap_over_the_band_gap_by_DD-r²SCANH_in_eV": 0, "electronic_permittivity_by_r²SCAN": 5.21}, "structure": {"cell": {"a": 7.833, "c": 9.096}, "sites": [["Zn", "2a", 0, 0, 0], ["Zn", "4h", 0, 0.5, 0.0154], ["P", "4f", 0.2423, 0.2577, 0.25], ["S", "8i", 0.0235, 0.7485, 0.8622], ["S", "8i", 0.0312, 0.237, 0.3749]], "relaxed_in": "r²SCAN", "starting_structure": "a measured one from the Crystallography Open Database"}, "notes_on_the_results": {"notes": ["That share is the inverse of the electronic permittivity, which by perturbation theory in r²SCAN is 5.21, the mean of the principal values 5.15, 5.15 and 5.33.", "Band gap in DD-r²SCANH, with spin–orbit coupling: 3.99 eV, direct, at Γ. Without the coupling the band gap is the same. The change that the coupling makes was found on a coarser k-mesh."]}, "run_times": {"this_calculation": ["r²SCAN DFPT permittivity and Born charges with their ground state (26 atoms, 36 k-points, further k-points of its own for the field's response): 21 s on 16 vCPUs (AMD EPYC).", "r²SCAN-based global hybrid single point with band energies, 2 runs (26 atoms): 74 s (8 k-points, bands at 3 k-points) and 3.6 min (3×3×3 k-mesh, bands at 5 k-points) on 16 vCPUs (AMD EPYC).", "r²SCAN+SOC single point with band energies (26 atoms, 3×3×3 k-mesh, with a search for the band edges over many further k-points): 19 s on 16 vCPUs (AMD EPYC).", "r²SCAN-based global hybrid+SOC single point (26 atoms, 8 k-points): 6.0 min on 16 vCPUs (AMD EPYC).", "Together these used 3.1 vCPU-hours."]}}